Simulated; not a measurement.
{"property": "capture of carriers at a defect's level", "host": "α-quartz SiO₂", "formula": "SiO2", "space_group": "P3_221", "defect": "B on a site of Si next to an interstitial Cu", "symbol": "B_Si–Cu_i", "level": "(+1/0)", "series": ["Capture at the levels of B_Si–Cu_i in α-quartz SiO₂", "Capture at the (+1/0) level of B_Si in α-quartz SiO₂, alone and with a neighbouring defect", "Capture at the (+1/0) level of Cu_i in α-quartz SiO₂, alone and with a neighbouring defect"], "method": "Every value is calculated by DFT, and not measured, in our plane-wave PAW DFT code. Each is under its method's name: the screened hybrid HSE06; DD-r²SCAN, which is r²SCAN with a share of 1/ε∞ = 0.417 of unscreened exact exchange; the middle-range hybrid HISS; or plain r²SCAN, whose gap is too narrow. The cell has 144 sites, on r²SCAN's lattice, with one mean-value k-point and smooth cutoffs centred on 510 eV (HSE06 and HISS) and 540 eV (DD-r²SCAN and r²SCAN). Each charge's start came from a search of many sites, shapes and spins in r²SCAN and HSE06, on an earlier build. HSE06 relaxed those starts. To find two states that a downhill path joins, one charge's structure is then given the other charge and relaxed. Each method relaxed both states at those spins, and followed each along the line through the minima, with closed shells kept unpolarised. Lower electronic states were searched for at both minima's structures, and not at the other points. The points take a looser SCF tolerance than the default, which moved a test's energy by under 0.2 meV. Where the carrier leaves its orbital on the defect, the difference of the two curves is extended as a straight line. Levels have Kumagai and Oba's correction (Phys. Rev. B 89, 195205), and count from that method's own band edges. The ions beyond the cell are added, as a second vibration that a point charge displaces, to the relaxation energies, Huang–Rhys factors, light, barriers and cross-sections. Cross-sections follow Alkauskas, Yan and Van de Walle (Phys. Rev. B 90, 075202), on each method's anharmonic curves. All take HSE06's electron–phonon coupling with the bands within 26 meV of the edge, uncorrected for the cell's charge, and a point charge's Sommerfeld factor at HSE06's harmonic mean mass. That analysis is by our own code. There is no spin–orbit coupling, dispersion term, vibrational entropy or narrowing of the gap by vibrations.", "lab_check": {"result": "This kind missed most of the marks that were set before it was compared with measurements. Only its levels passed. The figures are HSE06's, mostly for Si, Ge and GaN, and no gate oxide or silicon nitride was checked.", "levels": "Passed in HSE06 and DD-r²SCAN, and missed in the other two. 55 of 57 were found, and missed by 0.13 eV on average (10% of the gap), and by up to 0.67. DD-r²SCAN's missed by 0.13, HISS's by 0.18 and r²SCAN's by 0.28. Differences within a host missed by 0.14 eV, which is 90% of their mean size, though those over 0.2 eV had the right sign in 93% of pairs. The only three in oxides (Ga₂O₃ and ZnO) were all about 0.4 eV too shallow (34 to 71% of their depth). HSE06's gaps of GaN and AlN are 8% too narrow, and the other hybrids' 5 to 16% too wide. Oxides' gaps may be further off.", "relaxation_energies": "Missed. 20 were too large by 0.17 eV on average (53% of the measured mean), as an offset and not a factor, and the other hybrids' were larger still. In GaN about 0.07 eV of that comes from how the measured ones are defined. Changes within a host were good to 28%, and those over 0.1 eV had the right sign in 96% of pairs. Ten phonon energies were 37% too low, largely as they leave out the ions beyond the cell.", "light": "Missed. All 16 energies were too low, by 0.45 eV on average (17%; DD-r²SCAN's missed by 12% and HISS's by 11%) and by up to 1.3 in ZnO, though changes over 0.2 eV within a host all had the right sign. Ten widths in GaN were within 11% on average, but their order was unreliable.", "cross_sections": "Missed badly. 30 of 44 got a value. The 16 that release under three times their relaxation energy were off by a median factor of 10, and by up to 10⁵. The other 14 were off by a median factor of about 6,000, and by up to 10¹⁰ or more, nearly all too low, as were all 7 at attractive centres.", "barriers": "Missed. The cross-sections' own had a value for only 11, which missed by 0.02 eV on average, or as much as their size. Of the 16 classical barriers on the curves, 8 were under 0.1 eV, and the rest were 0.12 to 2.3 eV. So a high barrier or a small cross-section here doesn't show that the real capture is slow."}, "known_error": "A random sample, of 69 levels of 25 defects, was repeated in HSE06 in a cell about twice as large, at one k-point. In gaps over 2 eV the levels moved by 0.3% of the gap on average, the relaxation energies by 1.5% of their mean and the barriers by 5% of theirs. In narrower gaps those were 1.3%, 7% and 27%, the last mostly in a few cases. Cross-sections typically moved under twofold, but at worst by over 10⁵ (in Ge). By the later, fuller set of those repeats, about one in nine distances between the minima, and one in seven Huang–Rhys factors, moved by 10% or more. Searching 26 crossings in all coordinates changed their barriers by about 20% of their mean, and lowered 5 by over 0.1 eV. In a small cell, VASP's HSE06 repeated 172 sums of the two relaxation energies to 0.3% of their mean in the wider gaps, and to 0.5% in the narrower. In one more it ended in another electronic state, and was 55% higher. A barrier that rests on an extended curve is rough. Searching 61 defects again, with three times the random moves, found a lower state at 7 of their 183 stable charges (4%).", "definitions": "Q is the mass-weighted distance along the straight line from the higher charge's minimum (x = 0) to the lower's (x = 1). A charge's relaxation energy is its energy at the other's structure above its own minimum. Its phonon energy is from the cell's curvature along Q about that minimum, and its Huang–Rhys factor counts the phonons in its relaxation. A barrier on the curves is the least classical energy at which the two states meet, with the carrier at its band's edge. Tunnelling or a crossing off the line can make a real activation energy far lower, and a repulsive centre's field adds to it. Marcus's is (released − λ)²/4λ, for the mean relaxation energy λ, where the two are within twofold. A capture is inverted if it releases more than the final charge's relaxation energy. Light's energies are vertical ones, between the level and that band's edge. They're given where they lie in the gap and both charges keep the carrier on the defect, and don't show that it glows. A width is at half height, for a Gaussian. It takes one vibration along the line for all those in the cell, and so is narrower than they would give wherever soft and stiff ones both take part. A cross-section is for direct capture by many phonons alone, into one final structure, and is the coefficient over √(3kT/m), with the density-of-states mass. It leaves out capture through excited or hydrogen-like states, other vibrations, Auger capture and light, so a real one can be far larger. The carrier is taken to be in its band, though many oxides trap holes by themselves. A host's atom between the sites, with an empty site beside it, has sometimes just swung aside by about 1 Å, with its bonds whole. A small v is a vacancy.", "notes_with_values_in_HSE06_unless_they_name_another_method": ["Some of these results are doubtful; see the notes after them."], "band_gap_eV": {"HSE06": 7.82, "DD-r²SCAN": 10.58, "HISS": 8.97, "r²SCAN": 6.61}, "level_above_valence_band_eV": {"HSE06": 2.74, "DD-r²SCAN": 4.81, "HISS": 3.33, "r²SCAN": 1.92}, "distance_between_the_minima_u½Å": {"HSE06": 5.17, "DD-r²SCAN": 6.24, "HISS": 5.22, "r²SCAN": 4.17}, "longest_move_of_an_atom_Å": {"HSE06": 0.5, "DD-r²SCAN": 0.64, "HISS": 0.5, "r²SCAN": 0.37}, "part_of_each_relaxation_energy_from_ions_beyond_the_cell_eV": 0.33, "states": [{"charge": 1, "net_spin_μB": 1, "structure_in_HSE06": "One B lies on a 4-fold site of Si, with 4 O at 1.39 to 1.60 Å and 1 Cu at 2.53 Å. One Cu lies between the sites, with 3 O at 1.84 to 2.00 Å and 1 B at 2.53 Å. Those two atoms are 2.53 Å apart.", "relaxation_energy_eV": {"HSE06": 1.23, "DD-r²SCAN": 1.33, "HISS": 1.3, "r²SCAN": 1.04}, "phonon_energy_meV": {"HSE06": 18, "DD-r²SCAN": 16, "HISS": 19, "r²SCAN": 20}, "Huang_Rhys_factor": {"HSE06": 52.0, "DD-r²SCAN": 64.0, "HISS": 55.0, "r²SCAN": 38.0}}, {"charge": 0, "net_spin_μB": 0, "structure_in_HSE06": "One B lies on a 4-fold site of Si, with 4 O at 1.42 to 1.53 Å and 1 Cu at 2.58 Å. One Cu lies between the sites, with 4 O at 2.01 to 2.38 Å and 1 B at 2.58 Å. Those two atoms are 2.58 Å apart.", "relaxation_energy_eV": {"HSE06": 1.29, "DD-r²SCAN": 1.36, "HISS": 1.35, "r²SCAN": 1.2}, "phonon_energy_meV": {"HSE06": 17, "DD-r²SCAN": 15, "HISS": 17, "r²SCAN": 20}, "Huang_Rhys_factor": {"HSE06": 59.0, "DD-r²SCAN": 71.0, "HISS": 61.0, "r²SCAN": 46.0}}], "electron_capture": {"reaction": "B_Si–Cu_i(+1) + e⁻ → B_Si–Cu_i(0)", "centre": "attractive", "energy_released_eV": {"HSE06": 5.08, "DD-r²SCAN": 5.77, "HISS": 5.64, "r²SCAN": 4.69}, "barrier_rests_on_an_extended_curve_in": "HSE06, DD-r²SCAN, HISS and r²SCAN", "barrier_on_the_curves_eV": {"HSE06": "over 2.5", "DD-r²SCAN": "over 2.5", "HISS": "over 2.5", "r²SCAN": "over 2.5"}, "Marcus's_barrier_eV": {"HSE06": "over 2.5", "DD-r²SCAN": "over 2.5", "HISS": "over 2.5", "r²SCAN": "over 2.5"}, "emitted_light_eV": {"HSE06": 3.79, "DD-r²SCAN": 4.41, "HISS": 4.3, "r²SCAN": 3.49}, "its_width_at_0_K_eV": {"HSE06": 0.56, "DD-r²SCAN": 0.55, "HISS": 0.57, "r²SCAN": 0.57}, "absorbed_light_that_frees_the_carrier_eV": {"HSE06": 6.31, "DD-r²SCAN": 7.1, "HISS": 6.95, "r²SCAN": 5.72}, "doubts_on_the_cross_section": "In HSE06 the capture releases over three times its relaxation energy, where one vibration gives far too little, and other routes usually take over. An attractive centre often captures much faster through its hydrogen-like states.", "direct_multiphonon_cross_section_at_300_K_cm²": {"HSE06": "under 1e-24", "DD-r²SCAN": "under 1e-24", "HISS": "under 1e-24", "r²SCAN": "under 1e-24"}, "in_HSE06": {"coupling_eV_per_u½Å": 0.046, "coupling_taken_at": "B_Si–Cu_i(0)", "Sommerfeld_factor_at_300_K": 25.0}}, "hole_capture": {"reaction": "B_Si–Cu_i(0) + h⁺ → B_Si–Cu_i(+1)", "centre": "neutral", "energy_released_eV": {"HSE06": 2.74, "DD-r²SCAN": 4.81, "HISS": 3.33, "r²SCAN": 1.92}, "barrier_rests_on_an_extended_curve_in": "HSE06, DD-r²SCAN and HISS", "barrier_on_the_curves_eV": {"DD-r²SCAN": "over 2.5"}, "Marcus's_barrier_eV": {"HSE06": 0.44, "DD-r²SCAN": 2.23, "HISS": 0.76, "r²SCAN": 0.14}, "emitted_light_eV": {"HSE06": 1.51, "DD-r²SCAN": 3.48, "HISS": 2.02, "r²SCAN": 0.88}, "its_width_at_0_K_eV": {"HSE06": 0.54, "DD-r²SCAN": 0.54, "HISS": 0.55, "r²SCAN": 0.53}, "absorbed_light_that_frees_the_carrier_eV": {"HSE06": 4.03, "DD-r²SCAN": 6.17, "HISS": 4.68, "r²SCAN": 3.12}, "doubts_on_the_cross_section": "With the coupling at B_Si–Cu_i(0) instead, HSE06 gives 1e-20 cm².", "direct_multiphonon_cross_section_at_300_K_cm²": {"HSE06": 3.2e-19, "DD-r²SCAN": "under 1e-24", "HISS": 7.2e-22, "r²SCAN": 8.5e-17}, "in_HSE06": {"coupling_eV_per_u½Å": 0.0097, "coupling_taken_at": "B_Si–Cu_i(+1)", "Sommerfeld_factor_at_300_K": 1.0, "coefficient_at_300_K_cm³_per_s": 1.8e-12, "cross_section_cm²": {"150 K": 1.2e-19, "450 K": 9.2e-19}, "its_activation_energy_near_300_K_eV": 0.05}}, "agreement_between_methods": {"the_level_lies": {"in the gap's lower half": "HSE06, DD-r²SCAN, HISS and r²SCAN"}, "the_lower_barrier_on_the_curves_is": {"the hole's": "HSE06, HISS and r²SCAN", "neither, within 0.05 eV or both too high": "DD-r²SCAN"}, "the_electron's_capture_is": {"inverted": "HSE06, DD-r²SCAN, HISS and r²SCAN"}, "the_hole's_capture_is": {"inverted": "HSE06, DD-r²SCAN, HISS and r²SCAN"}, "range_of_λ_among_the_hybrids_as_percent_of_its_mean": 7}, "atoms_in_HSE06": {"orbital_that_takes_the_carrier": "By Löwdin's projections at x = 0.4 and one k-point, which can make like atoms differ, it has 75% on Cu1 (mostly d), 8% on O4 (mostly p) and 8% on O3 (mostly p), and 0% on the half of the atoms that is furthest from the defect.", "bonds_and_near_distances_that_change_most_Å_from_+1_to_0": ["O6–Cu1 2.445 → 3.116", "O7–Cu1 2.448 → 2.768", "O8–Cu1 2.628 → 2.375", "O4–Cu1 1.839 → 2.011", "O5–Cu1 1.929 → 2.025", "O4–B1 1.596 → 1.526"], "columns": "atom | place at x = 0, in Å from the defect's middle | move to x = 1, in Å | moments at x = 0 and 1, in μB | Bader charges likewise", "nearest_atoms": ["B1 | 1.20 0.01 -0.39 | -0.01 0.00 0.06 | 0.00 0.00 | 2.46 2.46", "Cu1 | -1.20 -0.01 0.39 | -0.17 -0.11 -0.46 | 0.76 0.00 | 1.31 0.73", "O1 | 1.92 0.53 -1.46 | 0.07 0.01 0.09 | 0.00 0.00 | -1.66 -1.66", "O2 | 1.92 -0.56 0.67 | 0.02 0.01 0.07 | 0.00 0.00 | -1.66 -1.66", "O3 | 0.06 -0.93 -0.86 | 0.17 -0.09 -0.06 | 0.06 0.00 | -1.56 -1.61", "O4 | 0.25 1.11 0.24 | -0.01 -0.07 0.00 | 0.08 0.00 | -1.50 -1.60", "O5 | -2.95 -0.77 0.68 | -0.17 0.07 0.09 | 0.03 0.00 | -1.60 -1.65", "O6 | -1.17 1.56 2.27 | 0.10 0.10 0.21 | 0.03 0.00 | -1.65 -1.68", "O7 | -1.15 -1.79 2.07 | -0.04 0.01 0.07 | 0.00 0.00 | -1.67 -1.68", "O8 | -3.02 0.65 -1.39 | -0.14 0.00 -0.05 | 0.00 0.00 | -1.67 -1.67"]}, "curves_in_HSE06": {"columns": "x | Q in u½Å | the cell's energy in eV above its own minimum, of B_Si–Cu_i(+1) | of B_Si–Cu_i(0). Brackets mark a point that the curve leaves out, as one charge's electrons are changing their state there or before it, and a dash one that wasn't obtained.", "points": ["-1.27 | -6.55 | 2.683 | (5.552)", "-1.00 | -5.20 | 1.468 | 4.108", "-0.71 | -3.67 | 0.643 | 2.880", "-0.37 | -1.93 | 0.160 | 1.821", "0.00 | 0.00 | 0.000 | 0.953", "0.20 | 1.03 | 0.041 | 0.606", "0.40 | 2.07 | 0.160 | 0.339", "0.60 | 3.10 | 0.348 | 0.150", "0.80 | 4.14 | 0.597 | 0.037", "1.00 | 5.17 | 0.900 | 0.000", "1.39 | 7.17 | 1.612 | 0.137", "1.81 | 9.38 | (2.591) | 0.593", "2.26 | 11.67 | (3.714) | 1.394", "2.73 | 14.12 | – | 2.597"]}, "host_crystal": {"primitive_cell_Å": ["4.9192 0.0000 0.0000", "-2.4596 4.2602 0.0000", "0.0000 0.0000 5.4160"], "supercell_matrix": [[-2, 1, 0], [-2, -3, 0], [2, 1, 2]], "nearest_image_Å": 13, "means_over_directions_in_r²SCAN": {"optical_permittivity": 2.4, "static_permittivity": 4.5, "mean_longitudinal_optical_phonon_meV": 124}, "masses_of_one_band_and_valley_in_HSE06": {"electron": {"density_of_states": 0.49, "harmonic_mean": 0.49}, "hole": {"density_of_states": 4.2, "harmonic_mean": 3.0}}}, "notes_on_the_results": {"notes_with_values_in_HSE06_unless_they_name_another_method": ["In DD-r²SCAN an atom moves by over 0.6 Å, so one straight vibration describes the change only roughly.", "A level that involves a strongly relaxed state can depend on the cell. "]}, "run_times": ["HSE06 relaxation and search for lower electronic states in our DFT code, 3 runs (145 atoms): 19 to 22 s each on one H100.", "HSE06 in our DFT code: both charges' relaxations, the points of both curves, and the searches for lower electronic states (145 atoms): 147 s on one H100.", "HSE06 relaxation of the perfect supercell, and band edges in the primitive cell, in our DFT code (144 atoms): 15 s on one H200.", "HSE06 electron–phonon couplings with the band edges in our DFT code (145 atoms): 118 s on one H100.", "DD-r²SCAN in our DFT code: both charges' relaxations, the points of both curves, and the searches for lower electronic states (145 atoms): 244 s on one H100.", "DD-r²SCAN relaxation of the perfect supercell, and band edges in the primitive cell, in our DFT code (144 atoms): 14 s on one H200.", "HISS in our DFT code: both charges' relaxations, the points of both curves, and the searches for lower electronic states (145 atoms): 205 s on one H100.", "HISS relaxation of the perfect supercell, and band edges in the primitive cell, in our DFT code (144 atoms): 24 s on one H200.", "r²SCAN in our DFT code: both charges' relaxations, the points of both curves, and the searches for lower electronic states (145 atoms): 643 s on 32 vCPUs (AMD EPYC 9755).", "r²SCAN relaxation of the perfect supercell, and band edges in the primitive cell, in our DFT code (144 atoms): 10 s on 32 vCPUs (AMD EPYC)."]}